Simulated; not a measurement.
{"formula": "BaSn5", "space_group": "P6/mmm", "property": "relaxed structure and ground state", "method": {"name": "r²SCAN+D3", "program": "dft", "in_general": "The crystal is relaxed with density functional theory in a plane-wave PAW code, using r²SCAN+D3, with spin. That is r²SCAN, a meta-GGA functional, with the D3(BJ) correction for dispersion forces. DFT starts from a learned potential's guess (PET-MAD or PET-OMat) where that lies near the starting structure, and from the starting structure too where the guess goes far. A few collinear magnetic orders are tried wherever a moment survives, and the relaxation keeps the starting symmetry unless such an order lowers it. All this is at 0 K, for perfectly ordered crystals, without zero-point energy, spin–orbit coupling or a Hubbard U. D3 adds an attraction between pairs of atoms, whose strength goes by their elements and their numbers of neighbours. It is used with Becke–Johnson damping and without its three-body term. D4 has one, but its pair terms differ too, since they depend on charges and have other fitted numbers. In the binding between layers, chains or molecules, that difference outweighed the triples in about half of 38 crystals that we compared. For some elements the pairs' strength can change abruptly with the number of neighbours, which put steps of up to 75 meV per atom in the energies of their measured crystals as we scaled the cells. Such steps turned up with Cr, Mn, Fe, Co, Ni, Ge, Mo, Tc, Ru, Pd, In, Sn, W, Re, Tl and Pb, though seldom with some of them.", "caveats": ["Grey tin, the reference for Sn, really lies about 0.02 eV per atom below white tin, the metal (Mehl et al., arXiv:2010.07168), and r²SCAN makes that 0.13. So a metal's formation energy can be about 0.1 eV too high for each Sn atom, as our fit to measured intermetallics also finds, with a wide scatter. That changes its energy above competing phases only as far as elemental Sn is one of those competing phases."]}, "notes": ["Grey tin, the reference for Sn, really lies about 0.02 eV per atom below white tin, the metal (Mehl et al., arXiv:2010.07168), and r²SCAN makes that 0.13. So a metal's formation energy can be about 0.1 eV too high for each Sn atom, as our fit to measured intermetallics also finds, with a wide scatter. That changes its energy above competing phases only as far as elemental Sn is one of those competing phases.", "The dispersion term of r²SCAN+D3 can change abruptly with an atom's number of neighbours. As we scaled measured crystals' cells, this put steps of up to 6 meV per atom in the energies of some with Sn. We didn't check this crystal or its elements' references for such a step. One could make its cell and energy wrong."], "structure": {"cell": {"a": 5.362, "c": 7.15}, "sites": [["Ba", "1a", 0, 0, 0], ["Sn", "1b", 0, 0, 0.5], ["Sn", "4h", "1/3", "2/3", 0.2945]], "relaxed_in": "r²SCAN+D3", "starting_structure": "a calculated one from the Materials Project", "before_relaxation": {"space_group": "P6/mmm", "cell": {"a": 5.387, "c": 7.313}, "sites": [["Ba", "1a", 0, 0, 0], ["Sn", "1b", 0, 0, 0.5], ["Sn", "4h", "1/3", "2/3", 0.296]]}}, "values": {"volume_Å3_per_atom": 29.67, "density_g_per_cm3": 6.82, "formation_energy_eV_per_atom": -0.316, "band_gap_eV": 0.0, "magnetic_order": "none"}, "notes_on_the_results": {"notes": ["Relaxed BaSn₅: space group P6/mmm, 6 atoms in the primitive cell, 29.67 Å³ per atom, 6.82 g/cm³", "Neighbours: Ba has 14 Sn (2 at 3.58 and 12 at 3.74 Å). Sn1 has 12 Sn at 3.43 Å and 2 Ba at 3.58 Å. Sn2 has 7 Sn (1 at 2.94, 3 at 3.10 and 3 at 3.43 Å) and 3 Ba at 3.74 Å.", "Formation energy: −0.316 eV per atom, from bcc Ba (space group Im-3m) and grey Sn (space group Fd-3m).", "Magnetism: no moments survive from a start with parallel spins.", "Band gap (r²SCAN+D3): none, so it is a metal. The density of states at the Fermi level, averaged over about 0.1 eV, is 0.47 per eV per atom."]}, "run_times": {"this_calculation": ["r²SCAN+D3 single point, 4 runs (6 atoms): from 6 s (100 k-points, spin-polarised) to 10 s (245 k-points, spin-polarised, light settings) on 4 vCPUs, summing to 32 s.", "r²SCAN+D3 relaxation (6 atoms, 245 k-points, 5 steps): 16 s on 4 vCPUs (Intel Xeon).", "r²SCAN+D3 relaxation (6 atoms, 567 k-points, 5 steps): 6 s on 16 vCPUs (Intel Xeon).", "r²SCAN+D3 single point with band energies (6 atoms, 384 k-points, bands at 109 k-points): 23 s on 4 vCPUs (Intel Xeon).", "s-dftd3, D3 dispersion energies at several volumes (6 atoms): 1 s on 4 vCPUs (AMD EPYC).", "Together these used 6.4 vCPU-minutes."]}}